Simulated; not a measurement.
{"formula": "La5Au3", "space_group": "C2/m", "property": "magnetic ground state among collinear orders", "method": {"name": "r²SCAN", "program": "dft", "known_error": "On metals with no moment on V to Ni or in an f shell in our tests, it told rightly whether a magnet has a net moment or is an antiferromagnet in 4 of 7, gave moments to 7 of 18 that have no magnetic order, and made weak magnets' moments several times too large. Its competing phases and elements may have used any of our builds. Put on one zero, their energies agreed within 0.13 meV per atom in nine of ten, but about one magnetic run in fifty ended in another state."}, "notes": ["The moments are spins alone, and a site's is that within a sphere whose radius is about 0.4 of its atom's shortest bond.", "A label such as La1 counts that element's sites, in the structure's order.", "The values with spin–orbit coupling rest on a further run, with no atom moved and the spins started along c. All the others leave it out.", "The polarisation is averaged over about 0.1 eV."], "caution": "Some of these results are doubtful; see the notes after them.", "structure": {"cell": {"a": 6.775, "b": 17.295, "c": 8.485, "beta": 104.08}, "sites": [["La", "4i", 0.2484, 0, 0.4658], ["La", "8j", 0.1591, 0.3105, 0.6982], ["La", "8j", 0.2114, 0.1046, 0.8693], ["Au", "4g", 0, 0.2497, 0], ["Au", "4h", 0, 0.1571, 0.5], ["Au", "4i", 0.4064, 0, 0.1686]], "relaxed_in": "r²SCAN", "starting_structure": "a calculated one from the Alexandria database"}, "values": {"magnetic_order": "ferromagnetic", "kind_of_order_is_decided_in_this_method": false, "net_moment_μB_per_formula_unit": 0.52, "magnetisation_T": 0.025, "site_moments_μB": {"La1": 0.08, "La3": 0.05}, "spin_polarisation_at_fermi_level_percent": 0, "with_spin_orbit": {"net_spin_moment_μB_per_formula_unit": 0.43}, "without_it_on_the_same_k_points": {"net_spin_moment_μB_per_formula_unit": 0.46}, "list_of_orders": [{"order": "parallel spins", "energy_meV_per_magnetic_atom": 0}, {"order": "no moments", "energy_meV_per_magnetic_atom": 4.3}]}, "ground_state": {"method": "r²SCAN", "program": "dft", "energy_above_hull_meV_per_atom": 49}, "notes_on_the_results": {"notes": ["By their coarse meshes of k-points, the list's energies can be several meV off.", "Another structure of this formula, one from Alexandria in space group P6_3/mcm, lies 8 meV per atom below the crystal.", "The magnetic order is undecided, since a rougher run with opposed spins, which are slight within the atomic spheres, ended near or below parallel spins and wasn't followed up. The values are for the lowest of the other states. DFT often gives a metal weak moments that the real one lacks, so this one's may not be real.", "No state is clearly lower than this one, of those found from eight collinear starts. The list's distances and energies, per magnetic atom, are from rougher runs with fewer k-points, on the structure relaxed from parallel spins. With the full k-points, and relaxed only where that promised a gain, the best other state lies 4.3 meV per magnetic atom higher. One rougher run, whose opposed spins are slight within the atomic spheres, ended 0.4 meV per magnetic atom below parallel spins, and isn't counted among the other states. So parallel spins may lead by less or not at all. The atoms that count as magnetic here are 3/5 of the La."]}}